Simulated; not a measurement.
{"formula": "Sr6Au2S", "space_group": "Pnnm", "property": "Mössbauer parameters", "of": {"nucleus": "197Au"}, "method": {"name": "r²SCAN", "program": "dft", "known_error": "Those of linear gold(I) were 11 to 38% too small, and those of square-planar gold(III) up to 1.9 mm/s off, most of all where the measured one is near zero."}, "notes": ["Spin–orbit coupling is left out, which can move the gradients at and beside Au. In our tests it moved some heavy elements' by next to nothing, and Bi's in Bi₂Se₃ by over half.", "The line was fitted to shifts from −1.47 to +2.45 mm/s, so one outside that range may be further off."], "values": {"sites": {"Au": {"isomer_shift_mm_per_s": null, "quadrupole_splitting_mm_per_s": 0.57, "Vzz_1e21_V_per_m2": 5.26, "asymmetry": 0.29, "Vzz_axis": "at 69° to its shortest bond (to Sr)"}}}, "structure": {"cell": {"a": 7.217, "b": 7.69, "c": 13.117}, "sites": [["Sr", "4g", 0.2339, 0.1707, 0], ["Sr", "8h", 0.2398, 0.6644, 0.1614], ["Au", "4e", 0, 0, 0.1763], ["S", "2c", 0, 0.5, 0]], "relaxed_in": "r²SCAN", "starting_structure": "a calculated one from the Alexandria database"}, "ground_state": {"method": "r²SCAN", "program": "dft", "energy_above_hull_meV_per_atom": 68, "magnetic_order": "none", "kind_of_order_is_decided_in_this_method": false}, "notes_on_the_results": {"notes": ["The parameters are for atoms at rest. Velocities are for the γ ray of 77.3 keV. The splitting has the sign of eQVzz, for the ground level's tabulated quadrupole moment Q of +547 mb (Stone, IAEA, INDC(NDS)-0833, 2021).", "At Au the isomer shift comes out as +8.29 mm/s.", "At Au, a coarser mesh of k-points changes the quadrupole splitting by 0.03 mm/s.", "By Löwdin's projections in the DFT code, Au's d orbitals hold 9.68 electrons, and dxy + dx²−y² − (dxz + dyz)/2 − dz² is 0.00, with z along the axis of Vzz. These counts move charge from anions to cations, so they compare only between sites with like neighbours, and to about 0.03 electron. A positive imbalance makes Vzz more positive, but uneven p orbitals, which aren't counted, often outweigh it.", "The isomer shift is against a source in Pt, from the density at the nucleus by a straight line that is fitted to the measured shifts of 12 sites. It misses those by nearly a fifth of their range, so the shift isn't given as a value."]}, "run_times": {"this_property": ["r²SCAN single point with electric field gradients (18 atoms, 280 k-points): 4.5 min on 4 vCPUs (Intel Xeon).", "r²SCAN single point with electric field gradients on a coarser k-mesh as a check (18 atoms, 120 k-points): 43 s on 4 vCPUs (Intel Xeon).", "r²SCAN single point (18 atoms, 120 k-points): 57 s on 16 vCPUs (Intel Xeon).", "Together these used 36 vCPU-minutes."]}}